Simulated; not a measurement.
{"formula": "TlGaTe2", "space_group": "I4/mcm", "property": "electric field gradients and quadrupole couplings", "method": {"name": "r²SCAN+rVV10", "program": "dft", "known_error": "In our tests on 74 crystals, 83 quadrupole couplings of various elements lay typically 10% from the measured ones, and within 25% four times in five, though small ones can be far off."}, "notes": ["The gradients are for atoms at rest. Vzz is the tensor's principal value of largest size. A coupling is the size of eQVzz/h, for the isotope's tabulated quadrupole moment Q (Stone, IAEA, INDC(NDS)-0833, 2021).", "Spin–orbit coupling is left out, which can move the gradients at and beside Tl and Te. In our tests it moved some heavy elements' by next to nothing, and Bi's in Bi₂Se₃ by over half.", "We haven't compared a gradient at Tl with measurement, so the known error doesn't cover it.", "The remaining notes are on the crystal's structure and ground state.", "Without spin–orbit coupling, a narrow gap in r²SCAN+rVV10 of a compound of Sb, Te, Hg or Tl can be too wide as well as too narrow.", "With spin–orbit coupling a gap in r²SCAN+rVV10 is usually too narrow, so it needn't be nearer the real one than the gap without."], "structure": {"cell": {"a": 8.465, "c": 6.837}, "sites": [["Tl", "4a", 0, 0, 0.25], ["Ga", "4b", 0, 0.5, 0.25], ["Te", "8h", 0.1691, 0.6691, 0]], "relaxed_in": "r²SCAN+rVV10", "starting_structure": "a measured one from the Crystallography Open Database"}, "values": {"sites": {"Tl": {"Vzz_1e21_V_per_m2": 2.43, "asymmetry": 0.0}, "Ga": {"Vzz_1e21_V_per_m2": -0.67, "asymmetry": 0.0, "Vzz_axis": "along c", "isotope": "69Ga", "quadrupole_coupling_size_MHz": 2.76, "highest_NQR_line_MHz": 1.38}, "Te": {"Vzz_1e21_V_per_m2": -27.8, "asymmetry": 0.7}}}, "ground_state": {"method": "r²SCAN+rVV10", "program": "dft", "energy_above_hull_meV_per_atom": 0, "magnetic_order": "none"}, "notes_on_the_results": {"notes": ["By Löwdin's projections, Ga's p orbital along the axis of Vzz holds 0.60 electrons, and the two across it 0.63 each on average. These counts move charge from anions to cations, so they compare only between sites with like neighbours, and to about 0.03 electron. In our tests an imbalance of under 0.2 electron followed the gradient poorly."]}, "run_times": {"this_property": ["r²SCAN+rVV10 single point with electric field gradients (8 atoms, 192 k-points): 14 s on 4 vCPUs (AMD EPYC).", "r²SCAN+rVV10 single point (8 atoms, 192 k-points): 16 s on 4 vCPUs (AMD EPYC).", "Together these used 2.0 vCPU-minutes."]}}